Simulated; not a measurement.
{"formula": "Sr5CaAl2O8F2", "space_group": "Fmm2", "property": "point defect", "of": {"defect": "Ca vacancy"}, "method": {"name": "r²SCAN supercell at one k-point, searched from several starting structures in PBEsol, corrected for its size, and set against HSE06's band edges", "program": "VASP 6.6.1, with our DFT code for the band edges and the permittivity, and pydefect 0.10.1 for the correction", "known_error": "This sort of defect wasn't checked systematically, but donors' levels deeper than 0.1 eV were 0.4 eV from measured ones on average, and anion vacancies' 0.6 eV, and localised holes were up to 0.8 eV too deep; formation energies were 0.5 eV off for Schottky and Frenkel pairs, nearly all in halides, and a like calculation of neutral oxygen vacancies was 0.8 eV off."}, "notes": ["Charges from +2 to −2 were calculated, in a supercell of 72 atoms whose images lie 9.5 Å apart. There, at one mean-value k-point, away from Γ, VASP relaxed 30 defect structures with PBEsol, and then, with r²SCAN, the best at each charge that the defect held. A relaxation stops, often at its first step in the second functional, once it is predicted to gain under 4 meV more in the first or 8 meV in the second, and that gain is counted. One that runs out of steps may have up to 50 meV left. The size correction (after Kumagai and Oba) uses a static permittivity of 16.1 to 17.1 by axis.", "At a charge of 0 or above, the vacancy's holes can bond the anions around it in many ways. So further starting structures brought those anions together, or moved one towards the empty site. The most promising new structures, if any, were also relaxed in r²SCAN, and count where it finds them clearly lower. A still lower one isn't ruled out.", "The remaining notes are on the crystal's structure and ground state.", "The gap in r²SCAN is typically 20 to 30% too narrow, by our tests."], "caution": "Some of these results are doubtful; see the notes after them.", "values": {"host_band_gap_eV": 5.99, "stable_charges": null, "transition_levels": [{"charges": "0/-1", "above_valence_band_eV": null, "below_conduction_band_eV": null}, {"charges": "-1/-2", "above_valence_band_eV": 1.48, "below_conduction_band_eV": 4.52, "kind": "hole localised at the defect"}], "formation_energy_with_fermi_level_at_valence_band_top_eV": {"+1": 2.97, "0": null, "-1": 3.37, "-2": 4.84}, "formation_energy_with_fermi_level_in_mid_gap_eV": -1.15, "growth_for_these_energies": {"favours_the_defect": "most", "chemical_potentials_from_elements_at_0_K_eV": {"Ca": -5.34}, "in_equilibrium_with": ["the phases into which the crystal would decompose, in its place", "O₂ gas at 1000 K and 1 bar", "solid CaO from the Materials Project"]}, "opposite_growth": {"chemical_potentials_from_elements_at_0_K_eV": {"Ca": -0.91}, "in_equilibrium_with": ["the phases into which the crystal would decompose, in its place", "solid CaO from the Materials Project", "solid SrF₂ from the Materials Project", "solid Sr₂Al₃O₆F (structure by analogy)", "solid Sr₃AlO₄F from the Materials Project", "solid Sr₆Al₇O₁₆ (structure by analogy)"], "adds_to_formation_energy_eV": 4.43}, "unpaired_electrons": {"-1": 1, "-2": 0}, "capture_of_a_carrier": {"charge_before": -1, "captures": "electron", "zero_phonon_line_eV": 4.52, "relaxation_energy_eV": 1.39, "mean_phonon_energy_meV": 54, "huang_rhys_factor": 25.7, "classical_barrier_to_nonradiative_capture_eV": 1.77, "emission_peak_if_radiative_eV": 3.13, "emission_width_at_300_K_eV": 0.73}}, "structure": {"cell": {"a": 9.514, "b": 11.077, "c": 9.41}, "sites": [["Sr", "4a", 0, 0, 0], ["Sr", "8b", 0.25, 0.25, 0.0903], ["Sr", "8d", 0.1678, 0, 0.3359], ["Ca", "4a", 0, 0, 0.6623], ["Al", "8c", 0, 0.2497, 0.3366], ["O", "8c", 0, 0.1471, 0.4831], ["O", "8c", 0, 0.1466, 0.1934], ["O", "16e", 0.1418, 0.1473, 0.8327], ["F", "8d", 0.2441, 0, 0.5872]], "relaxed_in": "r²SCAN", "starting_structure": "a calculated one from the Materials Project"}, "ground_state": {"method": "r²SCAN", "program": "our DFT code", "energy_above_hull_meV_per_atom": 9, "magnetic_order": "none"}, "notes_on_the_results": {"notes": ["Aligned by the mean electrostatic potential, HSE06's valence-band top lies 0.77 eV below r²SCAN's, and its conduction-band bottom 0.08 eV above r²SCAN's, whose gap is 5.14 eV with the supercell's settings. Unless it is said below, a deep level stays put while those edges move, so its depth changes by that edge's shift.", "The level (0/−1) isn't given: a further hole may well be held like the one before it, but this method can't show how deeply. At the level (−1/−2) the hole is localised on a single O (one with 1 Al and 4 Sr neighbours). Its energy is taken from the orbital that it empties, in the distorted cell with that orbital filled, since r²SCAN would spread it out, and moves with the valence-band top from r²SCAN to HSE06.", "At a charge of −2, its 6 nearest O (at first 2.35 to 2.66 Å away) move about 0.2 Å outwards, and its 2 nearest F (at first 2.43 Å away) move about 0.1 Å outwards. At a charge of +1, with one unpaired electron and 75% of the atoms' spin on two O, one O atom nearby moves 2.8 Å, into the empty site, and then has 1 O at 1.38 Å. At a charge of −1 the defect has the localised hole. 65% of its orbital is on one O, with 24% on another O nearby. The first O's bond to Al, of 1.75 Å, lengthens by 0.03 Å, and its 4 bonds to Sr, of 2.65 Å, lengthen by between 0.00 and 0.25 Å.", "These energies put the crystal 9 meV per atom above its competing phases of other formulas, which is within the functional's error, so it is taken as level with them, which narrows the chemical potentials' range or fixes them.", "At a charge of −1 the defect can capture an electron from the conduction-band bottom, which frees 4.52 eV. The atoms then move, by 3.6 amu^½ Å in mass-weighted distance, and give 1.39 eV to phonons, so the emission peaks at 3.13 eV. Of that relaxation, 0.45 eV is the correction for the cell's size, mostly for the ions' polarisation beyond it. The motion and its forces are only those within the cell. By the forces that set off that motion, the phonons' mean energy is 54 meV, and so the Huang–Rhys factor is 26. That makes the band 0.64 eV wide at half its height in the cold, and 0.73 eV at 300 K. The two states' parabolas cross 1.8 eV up, which is the classical barrier to capture without light. Any error in HSE06's gap passes into these energies. Stiff modes rule the phonons' mean energy, so the Huang–Rhys factor is a lower bound. In our tests in GaN, this method's emission peaks were 0.15 to 0.9 eV too low.", "These further numbers aren't settled. By r²SCAN's own states, at +2, +1, 0 and −2, without the trapped one, (+1/−2) lies 0.63 eV above the valence-band top.", "By this method a hole also traps itself in the perfect crystal, by 0.77 eV, so no more than the rest of its depth binds it to the defect. Whether a charge more positive than 0 is stable isn't known, since that turns on an energy that this method can't give.", "These numbers aren't settled, and are only for information. The charges that came out stable are +1, −1 and −2. With the Fermi level at the valence-band top, the formation energy came out at 3.28 eV or less at a charge of 0. A bound isn't a run's energy, but that of the next charge with a weakly bound carrier added. Counted from the valence-band top, the runs put the level (+1/−1) at 0.20 eV.", "F₂ and O₂ are taken as no richer than at 1000 K and 1 bar, and all else is at 0 K. With the Fermi level less than 3.57 eV below the conduction-band bottom its energy is below zero, so it would form until it had pushed the Fermi level back.", "Only the nearest neighbours are listed, so longer bonds may be left out. HSE06 often makes so wide a gap too narrow, by a few tenths of an eV or, in the widest, by over 2 eV, so levels may lie further from one edge or both than is given, and one just inside the true gap may be missed. The edges' error also passes into the formation energies of charged states, and of those with a shallow or localised carrier."]}, "run_times": {"this_property": ["Our DFT code, r²SCAN single point (18 atoms, 36 k-points): 14 s on 4 vCPUs (Intel Xeon).", "Our DFT code, HSE06 single point with band energies (18 atoms, 3×3×3 k-mesh, bands at 2 k-points): 69 s on 16 vCPUs (Intel Xeon).", "Our DFT code, r²SCAN single point with band energies (18 atoms, 75 k-points, bands at 4 k-points): 16 s on 4 vCPUs (Intel Xeon).", "Our DFT code, r²SCAN DFPT Γ-point phonons, permittivity and Born charges with their ground state (18 atoms, 36 k-points, further k-points of its own for the field's response): 35 s on 16 vCPUs (AMD EPYC).", "pydefect, finite-size charge corrections, 30 runs: 2 to 3 s each on 4 vCPUs, summing to 77 s.", "Its runs, timed or not, include those on the perfect crystal, and any on an element, but not those behind its hull of competing phases."]}}